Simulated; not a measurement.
{"formula": "BaSn0.5Zr0.5(PO4)2", "space_group": "C2/m", "property": "random alloy", "of": {"alloy": "BaSn1-xZrx(PO4)2", "x": 0.5}, "method": {"name": "r²SCAN on a special quasirandom cell of 120 atoms, at 0 K and without the entropy of mixing; the gap is HSE06's without spin–orbit coupling, self-consistent on one k-point, plus what a dense mesh adds in the end members, and with degenerate band edges averaged", "program": "The DFT code, and icet 4.0 for the arrangement", "known_error": "In our tests on 19 crystals other than halides to which it gave over 6 eV, HSE06 missed the measured gap, mostly an edge of absorption, by 0.65 eV on average, and was usually too narrow; in 15 alloys, mostly of tetrahedral semiconductors, its bowing was 0.2 eV off on average."}, "notes": ["A point with no name holds a band edge of an end member, and in the alloy may lie on a valley's slope.", "In our tests two codes' mixing energies differed by up to 1.3 meV per atom, which here would be 0.06 eV in the interaction parameter.", "The cell has only 10 shared sites, so it is a rough stand-in for a random alloy.", "The distances are means over each shared site's 6 nearest atoms.", "Coordinates of k are in the reciprocal axes of the conventional cell."], "caution": "Some of these results are doubtful; see the notes after them.", "values": {"band_gap_eV": 6.17, "band_gap_with_spin_orbit_eV": 6.17, "gap_type": "indirect", "valence_top_at": "zone-boundary point k = (1, 0, 0)", "conduction_bottom_at": "Γ", "least_direct_gap_eV": 6.34, "gaps_to_the_conduction_edge_at_other_points_eV": {"zone-boundary point k = (0, 0, 0.5)": 6.33, "near k = (0.28, 0, −0.18)": 6.39}, "bowing_at_this_x_eV": -0.45, "end_members_gaps_in_this_structure_eV": {"BaSn(PO4)2": 5.94, "BaZr(PO4)2": 6.17}, "mixing_energy_meV_per_atom": 1.6, "interaction_parameter_eV_per_shared_site": 0.076, "formation_energy_eV_per_atom": -2.835, "density_g_per_cm3": 4.1, "volume_Å3_per_atom": 14.6, "volume_above_vegards_law_percent": -0.1, "mean_nearest_neighbour_distances_Å": {"Sn–O": 2.04, "Zr–O": 2.08}}, "structure": {"cell": {"a": 8.374, "b": 5.297, "c": 7.921, "beta": 94.09}, "sites": [["Ba", "2a", 0, 0, 0], [{"Sn": 0.5, "Zr": 0.5}, "2c", 0, 0, 0.5], ["P", "4i", 0.368, 0, 0.7137], ["O", "4i", 0.2365, 0, 0.5695], ["O", "4i", 0.3116, 0, 0.8906], ["O", "8j", 0.0265, 0.2625, 0.3093]], "relaxed_in": "r²SCAN", "starting_structure": "one between the relaxed BaSn(PO4)2 and BaZr(PO4)2, both begun in the structure of BaSn(PO4)2, which is a measured one from the Crystallography Open Database"}, "ground_state": {"method": "r²SCAN", "program": "dft", "energy_above_hull_meV_per_atom": 2}, "notes_on_the_results": {"notes": ["The gap lies 0.1 eV above the line between the end members', and may be too wide by about as much, since so small a cell lacks the larger clusters that would narrow it. The bowing is in the same doubt.", "The structure is the supercell's average, in BaSn(PO4)2's symmetry, and the atoms lie up to 0.12 Å from its sites. A learned potential took the relaxation's first steps, and DFT finished it.", "The formation energy is relative to bcc Ba, grey Sn, ω-Zr (lower in r²SCAN than its usual form), black P (measured enthalpies usually start from red P or else from white P, which lies higher) and O₂ molecules."]}, "run_times": {"this_property": ["r²SCAN single point, 3 runs (12 atoms): from 8 s (32 k-points) to 14 s (63 k-points, spin-polarised) on 4 vCPUs (AMD EPYC), summing to 35 s.", "r²SCAN relaxation (12 atoms, 63 k-points, 6 steps): 15 s on 4 vCPUs (AMD EPYC).", "r²SCAN single point with band energies (12 atoms, 63 k-points, bands at 121 k-points): 8 s on 16 vCPUs (AMD EPYC).", "r²SCAN single point with band energies (12 atoms, 63 k-points, bands at 21 k-points): 13 s on 4 vCPUs (AMD EPYC).", "r²SCAN+SOC single point with band energies (12 atoms, 32 k-points, bands at 10 k-points): 7 s on 16 vCPUs (AMD EPYC).", "The learned potential PET-MAD, first guess at the structure, which DFT may not use (12 atoms): 13 s on 4 vCPUs (AMD EPYC).", "r²SCAN single point, 5 runs (12 atoms): from 11 s (80 k-points) to 17 s (240 k-points) on 4 vCPUs (AMD EPYC), summing to 65 s.", "r²SCAN relaxation, 2 runs (12 atoms): 9 s (36 k-points, 7 steps) and 12 s (48 k-points, 5 steps) on 4 vCPUs (AMD EPYC).", "r²SCAN relaxation (120 atoms, 2×2×2 k-mesh, 5 steps): 77 s on 16 vCPUs (AMD EPYC).", "r²SCAN single point with band energies, 2 runs: 8 s (12 atoms, 48 k-points, bands at 106 k-points) and 23 s (120 atoms, 1 k-point, bands at 4 k-points) on 16 vCPUs (AMD EPYC).", "r²SCAN single point with band energies, 4 runs (12 atoms): from 6 s (10 k-points, bands at 4 k-points) to 12 s (48 k-points, bands at 32 k-points) on 4 vCPUs (AMD EPYC), summing to 32 s.", "The learned potential PET-MAD, relaxations of the shaken end members, with the choice of their supercell (120 atoms): 3.6 min on 4 vCPUs (AMD EPYC).", "HSE06 single point with band energies, 4 runs (12 atoms, bands at 4 k-points): from 12 s (30 k-points) to 17 s (10 k-points) on 16 vCPUs (AMD EPYC), summing to 58 s.", "icet and the learned potential PET-MAD, search for a special quasirandom structure, and its relaxation to start DFT from (120 atoms): 2.1 min on 4 vCPUs (AMD EPYC).", "r²SCAN+SOC single point with band energies, 2 runs (12 atoms, 10 k-points, bands at 4 k-points): 13 s each on 4 vCPUs (AMD EPYC).", "HSE06 single point with unfolded bands (120 atoms, 1 k-point, bands at 4 k-points): 54 min on 16 vCPUs (AMD EPYC).", "Together these used 16 vCPU-hours.", "Of these, the runs added for a random alloy's supercell (methods run: r²SCAN, a learned potential, HSE06, r²SCAN+SOC) used 16 vCPU-hours.", "A calculation may also rest on runs that weren't added for it.", "Its runs, timed or not, include those on its pure end members."]}}